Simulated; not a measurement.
{"material": "amorphous Si₅₈B₂₄Ge₁₈ oxide", "nominal_atomic_percent": {"B": 8.33, "Ge": 6.25, "O": 65.28, "Si": 20.14}, "how_its_cells_were_made": "The learned potential PET-MAD-S 1.6 cooled 6 melts of about 99 atoms (starting temperature 3600 to 4500 K) at 98 to 120 K/ps, with its pressure corrected to DFT's, to 45% of their starting temperature, and then to 300 K in a few ps. VASP, in r²SCAN+rVV10 without spin, then relaxed each glass's atoms and volume at 0 K. Springs kept the hot anions from pairing. So fast a quench leaves more disorder than a real glass has, and the composition may really crystallise or unmix.", "cell": "Number 1 of 6. One cell's values scatter about the glass's.", "atoms_in_the_cell": {"B": 8, "Ge": 6, "O": 64, "Si": 20}, "structure": {"method": "A learned potential's quench, last relaxed in r²SCAN+rVV10 by our DFT code.", "cubic_cell_side_angstrom": 11.299, "positions_angstrom": {"B": [[5.57, 2.02, 6.52], [2.58, 2.88, 8.99], [1.94, 6.72, 2.75], [1.98, 11.13, 0.8], [1.87, 4.68, 7.47], [9.79, 9.94, 6.36], [10.31, 1.25, 3.96], [2.12, 8.34, 9.93]], "Ge": [[6.65, 4.4, 5.76], [0.28, 7.92, 0.77], [10.74, 3.28, 7.71], [5.33, 7.19, 5.65], [4.04, 0.96, 10.65], [5.37, 11.21, 4.77]], "O": [[4.99, 4.18, 0.43], [6.77, 7.69, 6.45], [9.9, 3.66, 9.15], [5.34, 7.84, 4.03], [5.79, 2.35, 7.82], [5.96, 0.64, 3.31], [3.89, 10.49, 4.23], [10.32, 4.83, 2.34], [2.74, 10.53, 1.78], [4.11, 7.81, 6.71], [9.11, 1.8, 10.8], [4.78, 8.02, 1.48], [5.86, 9.03, 10.59], [10.26, 0.27, 3.0], [3.67, 2.26, 9.53], [0.38, 1.81, 7.57], [10.27, 6.79, 0.53], [0.67, 0.14, 1.01], [4.74, 1.32, 0.93], [5.07, 0.03, 9.65], [1.29, 10.85, 6.51], [9.45, 3.05, 6.53], [1.69, 8.23, 6.01], [1.22, 3.6, 3.26], [4.97, 0.84, 6.19], [0.94, 6.22, 3.54], [3.81, 3.62, 2.8], [7.29, 3.34, 9.76], [2.69, 3.62, 7.84], [5.33, 5.47, 5.42], [6.45, 9.77, 8.08], [7.64, 10.95, 10.09], [2.81, 4.94, 10.64], [0.51, 4.63, 7.44], [3.21, 6.67, 3.21], [10.68, 4.52, 4.84], [2.17, 2.83, 0.97], [2.45, 5.86, 7.11], [0.37, 4.62, 0.16], [5.05, 4.55, 9.13], [7.31, 0.85, 1.13], [9.42, 2.3, 3.95], [10.69, 9.35, 5.52], [1.42, 2.96, 9.74], [8.06, 4.46, 4.75], [7.07, 4.61, 7.45], [5.51, 5.64, 2.51], [5.98, 2.81, 5.48], [8.68, 9.28, 6.73], [9.01, 4.43, 0.12], [10.0, 11.2, 6.86], [9.47, 10.77, 0.62], [11.25, 1.21, 4.96], [1.43, 10.1, 4.01], [3.22, 8.62, 10.68], [2.52, 0.16, 10.89], [6.56, 10.11, 5.4], [0.86, 8.42, 10.49], [2.22, 8.03, 8.6], [11.01, 9.15, 1.86], [6.29, 3.02, 2.29], [2.5, 1.31, 3.25], [4.87, 6.6, 10.6], [1.7, 7.2, 1.5]], "Si": [[2.58, 7.47, 7.13], [5.15, 4.14, 2.03], [6.06, 1.44, 1.92], [8.37, 0.45, 11.29], [7.09, 9.27, 6.69], [1.69, 3.83, 11.08], [1.0, 9.6, 5.49], [4.73, 7.05, 2.76], [10.67, 10.74, 1.68], [2.64, 10.97, 3.34], [4.68, 8.09, 11.16], [2.44, 2.8, 2.58], [0.09, 0.66, 6.49], [6.3, 3.71, 8.55], [9.39, 3.56, 5.0], [6.27, 10.25, 9.6], [0.17, 4.81, 3.48], [10.28, 5.18, 0.77], [8.82, 3.29, 10.27], [4.43, 5.07, 10.52]]}}, "density": {"method": "The volume that VASP's r²SCAN+rVV10 gave after the learned potential's quench.", "known_error": "It was 4% from the measured density (root mean square) in 45 oxide glasses and dense films.", "g_per_cm3": 2.43}, "thermal_conductivity": {"method": "Calculated by the harmonic theory of Allen and Feldman, in r²SCAN+rVV10 without spin, by our plane-wave PAW DFT code. That relaxed the cell's atoms again at its volume, to 0.003 eV/Å, and found its force constants by perturbation theory, at 500 eV and Γ. They were interpolated to 4×4×4 wavevectors, with the long-ranged forces of the Born charges. A mode's diffusivity sums its couplings to the others by the heat flux, and we gave that sum's delta function a Gaussian's standard deviation of 1.5 meV, which is four spacings of the lower half of the modes. The modes have Bose–Einstein statistics, and the structure is frozen at every temperature. Anharmonicity, the long free paths of sound waves, any electrons' heat and a film's interfaces are left out.", "known_error": "It usually reads low, and it failed its check on films. For about 55 bulk oxide glasses at room temperature, it gave a median 0.8 of the measured value, and 0.65 to 1.1 for eight in ten. About a quarter of those were measured as diffusivities, which we multiplied by our own heat capacities. For 19 oxide and nitride films the median was 0.8 too, but that range was 0.5 to 1.6, and it predicted the changes between one laboratory's films no better than assuming none. In–Zn and In–Ga–Zn oxides read 0.45 to 0.75, and no oxide of Hf or Zr could be checked. Other temperatures are nearly unchecked, and the cold values can be much lower still, as Si₃N₄'s was at 100 K.", "at_300_k_w_per_m_k": 0.665, "along_x_y_and_z_at_300_k_w_per_m_k": [0.647, 0.635, 0.714], "by_temperature_w_per_m_k": {"100 K": 0.379, "150 K": 0.495, "200 K": 0.57, "250 K": 0.624, "300 K": 0.665, "400 K": 0.724, "500 K": 0.764, "600 K": 0.791}}, "dielectric_response": {"method": "Perturbation theory in r²SCAN+rVV10 by our DFT code, on a shifted 2×2×2 mesh, with the ions' part from the harmonic modes at Γ. One soft mode can dominate that part in a cell.", "known_error": "These weren't themselves checked against measurements. In 356 oxide cells both constants were a median 2% above those of a method in VASP, whose static constant erred by about 25% against measured oxides. That one was 1.6 to 1.8 times too high for five of nine films with much La or Zr, and only 0.4 to 0.6 of the four highest measured constants, those of Nb₂O₅, SrTa₂O₆, LaLuO₃ and a bismuth borate.", "electronic_dielectric_constant": 2.21, "static_dielectric_constant": 3.93, "mean_born_charges_e": {"B": 2.17, "Ge": 3.23, "O": -1.6, "Si": 3.27}}, "run_times": ["r²SCAN+rVV10 relaxation, perturbation theory with a field and Allen–Feldman sums in our DFT code (98 atoms): 428 s on 16 vCPUs (AMD EPYC)."]}